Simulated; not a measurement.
{"formula": "BiSbTe3", "space_group": "P2/m", "property": "point defect", "of": {"defect": "interstitial H"}, "method": {"name": "DD-RSH-CAM supercell at one k-point, with the atoms relaxed from where r²SCAN+rVV10 left them after a search in PBEsol, and corrected for its size, with r²SCAN+rVV10's changes of energy in a larger supercell of 100 atoms", "program": "VASP 6.6.1, with our DFT code for the band gap and the permittivities, and pydefect 0.10.1 for the correction", "known_error": "Hydrogen's levels were 0.13 eV from measured ones on average in eight semiconductors; those tests had no larger supercell and no relaxation in the hybrid."}, "notes": ["Those differ slightly, which adds to the error of any difference between the runs, and can by itself fail a check.", "Only its likeliest places were calculated, so a lower one may have been missed. Only the nearest neighbours are listed, so longer bonds may be left out.", "The remaining notes are on the crystal's structure and ground state.", "The ground state's two gaps alone don't show whether spin–orbit coupling has inverted the bands.", "Without spin–orbit coupling, the gap in r²SCAN+rVV10 of a compound of Pb, Bi or Po can be far wider than the real one, as it is in PbTe and Bi₂Te₃.", "With spin–orbit coupling a gap in r²SCAN+rVV10 is usually too narrow, unless the bands are inverted, so it needn't be nearer the real one than the gap without."], "caution": "Some of these results are doubtful; see the notes after them.", "values": {"host_band_gap_eV": 0.49, "stable_charges": [1, -1], "further_charges_may_be_stable": true, "transition_levels": [{"charges": "+1/-1", "above_valence_band_eV": 0.41, "below_conduction_band_eV": 0.08}]}, "structure": {"cell": {"a": 7.521, "b": 4.338, "c": 10.715, "beta": 103.49}, "sites": [["Bi", "2m", 0.3964, 0, 0.1946], ["Sb", "2n", 0.1015, 0.5, 0.8087], ["Te", "1a", 0, 0, 0], ["Te", "1e", 0.5, 0.5, 0], ["Te", "2m", 0.207, 0, 0.6467], ["Te", "2n", 0.2762, 0.5, 0.3593]], "relaxed_in": "r²SCAN+rVV10", "starting_structure": "an ordered model of a disordered alloy, made by putting other elements into a structure from the Materials Project or the Crystallography Open Database and relaxing it with the learned potential PET-OMat"}, "ground_state": {"method": "r²SCAN+rVV10", "program": "our DFT code", "energy_above_hull_meV_per_atom": 0, "magnetic_order": "none"}, "notes_on_the_results": {"notes": ["Charges from +1 to −1 were calculated, in a supercell of 50 atoms whose images lie 11.5 Å apart. There, at one mean-value k-point, away from Γ, VASP relaxed 26 defect structures with PBEsol, and then, with r²SCAN+rVV10, the best at each charge that the defect held. A relaxation stops, often at its first step in the second functional, once it is predicted to gain under 4 meV more in the first or 8 meV in the second, and that gain is counted. One that runs out of steps may have up to 50 meV left. The size correction (after Kumagai and Oba) uses a static permittivity of 23 to 154 by axis, from our DFT code's perturbation theory with r²SCAN. That functional gives this crystal a direct gap of only 0.49 eV, so the permittivity is a rough one, from a coarse k-mesh that avoids the points of high symmetry.", "VASP then relaxed the perfect cell and three of the defect's structures in DD-RSH-CAM, on the same lattice but without dispersion forces. The perfect cell's atoms moved by up to 0.06 Å, which gained 0.08 eV, and the defect's structures were given the same moves beforehand. The valence-band top is the perfect cell's highest level, moved by r²SCAN's step from its k-point to the true top. The gap of 0.49 eV is DD-RSH-CAM's by our DFT code on r²SCAN's structure, plus the 0.01 eV by which relaxing widened it at the cell's k-point. These values leave out spin–orbit coupling, which narrows the ground state's gap by 0.37 eV. DD-RSH-CAM's share of exact exchange falls from 100% at short range to 3% at long range, which is the inverse of the crystal's electronic permittivity, and is half way between at 0.4 Å.", "With r²SCAN+rVV10, VASP also relaxed the states that are stable or nearly so in a larger supercell, of 100 atoms whose images lie 15.1 Å apart, and corrected them likewise. That changed their energies by 0.00 eV at +1, +0.04 eV at 0 and +0.11 eV at −1. DD-RSH-CAM wasn't run in that cell, and its energies at those charges are given the same changes.", "As the Fermi level rises through the gap, the defect's charge goes from +1 to −1. (+1/−1) lies 0.41 eV above the valence-band top and 0.08 eV below the conduction-band bottom. It takes more than one electron at once, but there the charge 0 lies 0.08 eV higher by a hydrogen-like estimate, so near that a negative U isn't shown.", "Counting from the valence-band top, the study from r²SCAN+rVV10's energies, in HSE06's gap of 0.6 eV, has (+1/−1) at 0.50 eV. That puts (+1/−1) 0.13 eV below HSE06's conduction-band bottom.", "At a charge of +1, it has 2 Te at 1.82 to 2.11 Å. At a charge of −1, it has 1 Sb at 1.73 Å.", "The defect's own relaxation in DD-RSH-CAM gained 0.04 eV at +1, 0.01 eV at 0 and 0.03 eV at −1.", "From H₂ gas at 1000 K and 1 bar, whatever else that would form, H⁺ costs 1.30 eV with the Fermi level at the valence-band top.", "The level (+1/−1) lies so near the conduction-band bottom that the charge −1 may not be stable."]}, "run_times": {"this_property": ["Our DFT code, r²SCAN DFPT permittivity and Born charges with their ground state (10 atoms, 120 k-points, further k-points of its own for the field's response): 3.1 min on 16 vCPUs (AMD EPYC).", "Our DFT code, RPA@r²SCAN dielectric matrix at one q-point with its ground state (10 atoms, 2 k-points, 1,418 empty bands, 150 eV screening cutoff): 35 s on 16 vCPUs (AMD EPYC).", "Our DFT code, DD-RSH-CAM single point (10 atoms, 50 k-points): 3.5 min on 16 vCPUs (AMD EPYC).", "Our DFT code, DD-RSH-CAM's screened stand-in single point with band energies (10 atoms, 50 k-points, bands at 8 k-points): 4.7 min on 16 vCPUs (AMD EPYC).", "Our DFT code, r²SCAN single point, 2 runs (10 atoms): 9 s (30 k-points) and 19 s (120 k-points) on 4 vCPUs (AMD EPYC).", "Our DFT code, r²SCAN single point with band energies (10 atoms, 72 k-points, bands at 124 k-points): 15 s on 16 vCPUs (AMD EPYC).", "Our DFT code, r²SCAN single point with band energies, 3 runs (10 atoms): from 14 s (70 k-points, bands at 4 k-points) to 20 s (72 k-points, bands at 33 k-points) on 4 vCPUs (AMD EPYC), summing to 49 s.", "Our DFT code, HSE06 single point with band energies (10 atoms, 50 k-points, bands at 7 k-points): 4.8 min on 16 vCPUs (AMD EPYC).", "Our DFT code, r²SCAN DFPT permittivity and Born charges with their ground state (10 atoms, 30 k-points): 2.0 min on 16 vCPUs (AMD EPYC).", "Our DFT code, r²SCAN DFPT Γ-point phonons with their ground state (10 atoms, 30 k-points): 6.3 min on 16 vCPUs (AMD EPYC).", "pydefect, finite-size charge corrections, 30 runs: 2 to 4 s each on 4 vCPUs, summing to 86 s.", "Its runs, timed or not, include those on the perfect crystal, and the semilocal search for the defect's structures."]}}